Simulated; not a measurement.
{"formula": "Cs3TlF6", "space_group": "I4/mmm", "property": "spin–orbit splittings at the band edges", "method": {"name": "r²SCAN with spin–orbit coupling", "program": "dft", "known_error": "In our tests on 11 semiconductors with no atom heavier than tellurium, r²SCAN's split-off energies were typically 5% under the measured ones (in Carrier and Wei, arXiv:cond-mat/0403409), while its gaps are usually too narrow, and its spin splittings have had only one test against measurement (Sakano et al., arXiv:1205.3005)."}, "notes": ["The bands, and so the gap, were made self-consistent with spin–orbit coupling, with no atom moved.", "The crystal has an inversion, which with time reversal keeps every level twofold, so no band's spins are split.", "Coordinates of k are in the reciprocal axes of the conventional cell.", "The remaining notes are on the crystal's structure and ground state.", "A real form can lie above another if it is made at high pressure or temperature. DFT can also misrank two forms, as r²SCAN puts rutile above anatase, and hcp Co above bcc.", "The gap of a halide in r²SCAN is typically 25 to 35% too narrow, by our tests."], "values": {"r²SCAN_gap_without_the_coupling_eV": 3.92, "r²SCAN_gap_with_the_coupling_eV": 3.9, "valence_top_at": "zone-boundary point k = (0.5, 0.5, 0)", "conduction_bottom_at": "Γ", "valence_spin_splitting_meV": 0, "valence_spin_splitting_coefficient_α_eV_Å": 0, "conduction_spin_splitting_meV": 0, "conduction_spin_splitting_coefficient_α_eV_Å": 0}, "structure": {"cell": {"a": 6.884, "c": 10.311}, "sites": [["Cs", "2a", 0, 0, 0], ["Cs", "4d", 0, 0.5, 0.25], ["Tl", "2b", 0, 0, 0.5], ["F", "4e", 0, 0, 0.2795], ["F", "8j", 0.1905, 0.5, 0]], "relaxed_in": "r²SCAN", "starting_structure": "a calculated one from the Materials Project"}, "ground_state": {"method": "r²SCAN", "program": "dft", "energy_above_hull_meV_per_atom": 66, "magnetic_order": "none"}, "notes_on_the_results": {"notes": ["Without the coupling, neither edge is a threefold level that lies clear of the other bands, so no split-off energy is given.", "The remaining notes are on the crystal's structure and ground state.", "The crystal lies 66 meV per atom above another structure of this formula, one from OQMD in space group P2_1/c."]}, "run_times": {"this_property": ["r²SCAN+SOC single point with band energies (10 atoms, 75 k-points, with a search for the band edges over many further k-points): 16 s on 16 vCPUs (AMD EPYC)."]}}